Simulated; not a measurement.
{"material": "TaPd₃ on 4H-SiC(0001)", "family": "contacts to silicon carbide", "design": {"semiconductor": "4H-SiC", "face": "(0001)", "contact": "TaPd3"}, "name": "TaPd₃ on 4H-SiC(0001)", "semiconductor": "4H-SiC", "semiconductor_face": "(0001)", "contact": "TaPd3", "contact_structure": "relaxed from COD 1523443", "contact_space_group": "I4/mmm", "spin": "none, so any magnetic order is left out", "terminating_element": null, "segregated_element": null, "method": "Periodic cells of alternating semiconductor and contact, each with two interfaces and its own orientation of the contact, which takes the strain. The learned potential PET-MAD chose each cell's endings and arrangement. Our DFT code then relaxed all but the semiconductor's middle in r²SCAN (PAW, 480 eV). A barrier joins r²SCAN's Fermi level to the bulk's HSE06 band edges through the electrostatic potential in that middle, with spin–orbit coupling in the valence edge. It is the named face's, and the interface energy is the mean of that face's and the opposite one's. The interface energy is against the bulk semiconductor and the strained contact, whose strain energy is the learned potential's, at the chemical potentials given, which are in the middle of any range that is left free, and against the pure element for any added atoms. That with no reservoir has each cell at the potentials that favour it least, of those that the two crystals allow. A relaxation has settled once its forces are under 0.12 eV/Å and the next step promises under 0.03 eV, or once they are under 0.35 eV/Å and two steps have gained under 0.03 eV.", "check_against_measurements": {"summary": "This method failed its comparison with measurements on such contacts. Against 8 published barriers of cleanly laid or reacted contacts on bare 6H-SiC, it was 0.39 eV off (root mean square), and 0.18 eV too high on average. Seven more, on oxygen-covered 3C-SiC, were 0.71 eV too low. Over all 15, the difference between two contacts was 0.51 eV off, which is worse than the 0.41 eV of predicting none, and had the right sign in only 12 of 23 pairs that differ by 0.2 eV or more. Most compounds, and interface energies, are unchecked. The calculated gaps are 0.11 to 0.14 eV under the measured ones in Hara's thesis (Kyoto University). So these values are this method's, and aren't known to be a real contact's.", "properties": {}}, "notes": ["on this polar face the barrier is rough, as the potential's slope in the semiconductor's middle is followed in a straight line to the face", "every interface is clean and at 0 K; the search lets the outer 3 to 4 Å of each crystal mix, which for a reactive metal can take up most or all of the contact, as that may be only 11 Å thick", "the search is short and can miss the lowest arrangement, and the barriers have no image lowering or band bending", "the k-mesh is shifted to leave out the zone's centre, so states at a band's very edge aren't sampled; a negative barrier means that the Fermi level lies in the band, and its size is rough", "VASP supplied the band edges' small steps from the k-mesh to the true extrema, and the spin–orbit shift", "the search could add or remove outer atoms, so the element that meets the contact needn't be the one that usually ends this face"], "electron_barrier_eV": 1.67, "hole_barrier_eV": 1.47, "hse06_band_gap_eV": 3.14, "interface_energy_J_per_m2": 1.19, "interface_energy_with_no_reservoir_J_per_m2": 1.96, "values_are": "means over the cells", "cells_without_a_result": 0, "barrier_standard_error_eV": 0.19, "barrier_standard_error_is": "from the 0.27 eV by which such a contact's cells usually scatter", "chemical_potentials_against_the_elements_eV": {"Si": -0.36, "C": -0.36, "Ta": -0.98, "Pd": -0.33}, "cells": [{"contact_face": "(001)", "contact_strains_percent": [0.5, -3.3], "area_angstrom2": 73.7, "formula": "C72Pd54Si81Ta15", "electron_barrier_eV": 1.83, "hole_barrier_eV": 1.3, "interface_energy_J_per_m2": 1.42, "rough_electron_barrier_at_the_opposite_face_eV": 1.25, "k_mesh": [6, 2, 1], "largest_force_eV_per_angstrom": 0.105, "relaxation_settled": true, "thickest_mixed_layer_angstrom": 0.0, "contact_atoms": 69, "contact_atoms_over_3.6_angstrom_from_the_semiconductors": 50, "structure_from_the_learned_potential": {"lattice_angstrom": [[0.0, 5.327, 0.0], [-13.841, -2.664, 0.0], [0.042, 1.772, 36.382]], "species": ["Ta", "Ta", "Ta", "Ta", "Ta", "Pd", "Pd", "Pd", "Pd", "Pd", "Pd", "Pd", "Pd", "Pd", "Pd", "Pd", "Pd", "Pd", "Pd", "Si", "Si", "Si", "Si", "Si", "Si", "Si", "Si", "Si", "C", "C", "C", "C", "C", "C", "C", "C", "C", "Si", "Si", "Si", "Si", "Si", "Si", "Si", "Si", "Si", "C", "C", "C", "C", "C", "C", "C", "C", "C", "Si", "Si", "Si", "Si", "Si", "Si", "Si", "Si", "Si", "C", "C", "C", "C", "C", "C", "C", "C", "C", "Si", "Si", "Si", "Si", "Si", "Si", "Si", "Si", "Si", "C", "C", "C", "C", "C", "C", "C", "C", "C", "Si", "Si", "Si", "Si", "Si", "Si", "Si", "Si", "Si", "C", "C", "C", "C", "C", "C", "C", "C", "C", "Si", "Si", "Si", "Si", "Si", "Si", "Si", "Si", "Si", "C", "C", "C", "C", "C", "C", "C", "C", "C", "Si", "Si", "Si", "Si", "Si", "Si", "Si", "Si", "Si", "C", "C", "C", "C", "C", "C", "C", "C", "C", "Si", "Si", "Si", "Si", "Si", "Si", "Si", "Si", "Si", "C", "C", "C", "C", "C", "C", "C", "C", "C", "Si", "Si", "Si", "Si", "Si", "Si", "Si", "Si", "Si", "Pd", "Pd", "Pd", "Pd", "Pd", "Pd", "Pd", "Pd", "Pd", "Pd", "Pd", "Pd", "Pd", "Pd", "Pd", "Ta", "Ta", "Ta", "Ta", "Ta", "Pd", "Pd", "Pd", "Pd", "Pd", "Pd", "Pd", "Pd", "Pd", "Pd", "Pd", "Pd", "Pd", "Pd", "Pd", "Ta", "Ta", "Ta", "Ta", "Ta", "Pd", "Pd", "Pd", "Pd", "Pd", "Pd", "Pd", "Pd", "Pd", "Pd"], "cartesian_positions_angstrom": [[-10.141, 1.342, -13.651], [-12.877, -1.323, -13.651], [-7.348, -1.36, -13.625], [-1.828, 3.967, -13.619], [-4.584, 1.424, -13.574], [-1.801, 1.27, -13.533], [-7.378, 1.27, -13.53], [-4.592, 4.158, -13.486], [-12.926, 1.35, -13.414], [-10.101, -1.317, -13.409], [-2.874, -0.178, -11.347], [-0.047, 0.345, -11.331], [-6.35, -0.177, -11.337], [-11.113, 2.48, -11.327], [-11.947, -0.186, -11.321], [-9.173, 0.345, -11.322], [-7.413, 2.537, -11.182], [-1.828, 2.53, -11.182], [-4.62, 2.904, -11.159], [-12.636, 1.6, -9.772], [-13.813, -0.564, -9.765], [-10.427, -1.066, -9.769], [-1.288, 4.308, -9.751], [-9.259, 2.099, -9.758], [-7.932, -1.014, -9.744], [-4.61, -0.554, -9.708], [-5.884, 1.568, -9.697], [-3.35, 1.566, -9.695], [-12.316, 1.774, -7.899], [-10.753, -0.891, -7.897], [-13.837, -0.881, -7.891], [-1.537, 4.432, -7.879], [-9.234, 1.782, -7.886], [-7.69, -0.895, -7.874], [-4.614, 4.442, -7.845], [-6.147, 1.766, -7.843], [-3.082, 1.766, -7.842], [-12.298, -1.776, -7.281], [-10.773, 0.887, -7.28], [-1.531, 0.884, -7.259], [-6.151, 3.548, -7.246], [-3.075, 3.548, -7.247], [-7.697, 0.885, -7.256], [-13.84, 0.887, -7.221], [-9.229, -1.776, -7.218], [-4.614, 0.882, -7.184], [-1.533, 0.886, -5.363], [-12.3, -1.776, -5.376], [-13.84, 0.886, -5.341], [-9.228, -1.777, -5.339], [-10.768, 0.888, -5.375], [-6.154, 3.551, -5.354], [-7.694, 0.887, -5.361], [-3.074, 3.551, -5.354], [-4.614, 0.887, -5.314], [-13.838, -0.893, -4.724], [-10.769, -0.886, -4.726], [-12.3, 1.778, -4.726], [-7.69, -0.887, -4.718], [-9.231, 1.771, -4.723], [-4.614, 4.434, -4.714], [-6.158, 1.776, -4.715], [-1.538, 4.44, -4.719], [-3.07, 1.776, -4.716], [-13.841, -0.888, -2.836], [-10.765, -0.888, -2.836], [-12.303, 1.776, -2.836], [-7.69, -0.888, -2.836], [-9.227, 1.776, -2.836], [-4.614, 4.44, -2.836], [-6.152, 1.776, -2.836], [-1.538, 4.44, -2.836], [-3.076, 1.776, -2.836], [-12.303, 0.0, -2.205], [-9.227, 0.0, -2.205], [-10.765, 2.664, -2.205], [-6.152, 0.0, -2.205], [-7.69, 2.664, -2.205], [-3.076, 0.0, -2.205], [-4.614, 2.664, -2.205], [0.0, 0.0, -2.205], [-1.538, 2.664, -2.205], [-12.303, 0.0, -0.312], [-9.227, 0.0, -0.312], [-10.765, 2.664, -0.312], [-6.152, 0.0, -0.312], [-7.69, 2.664, -0.312], [-3.076, 0.0, -0.312], [-4.614, 2.664, -0.312], [0.0, 0.0, -0.312], [-1.538, 2.664, -0.312], [-13.841, -0.888, 0.312], [-10.765, -0.888, 0.312], [-12.303, 1.776, 0.312], [-7.69, -0.888, 0.312], [-9.227, 1.776, 0.312], [-4.614, 4.44, 0.312], [-6.152, 1.776, 0.312], [-1.538, 4.44, 0.312], [-3.076, 1.776, 0.312], [-13.841, -0.888, 2.199], [-10.765, -0.888, 2.199], [-12.303, 1.776, 2.199], [-7.69, -0.888, 2.199], [-9.227, 1.776, 2.199], [-4.614, 4.44, 2.199], [-6.152, 1.776, 2.199], [-1.538, 4.44, 2.199], [-3.076, 1.776, 2.199], [-1.538, 0.888, 2.83], [-12.303, -1.776, 2.83], [-13.841, 0.888, 2.83], [-9.227, -1.776, 2.83], [-10.765, 0.888, 2.83], [-6.152, 3.552, 2.83], [-7.69, 0.888, 2.83], [-3.076, 3.552, 2.83], [-4.614, 0.888, 2.83], [-1.537, 0.89, 4.725], [-12.302, -1.774, 4.726], [-13.841, 0.89, 4.727], [-9.225, -1.774, 4.727], [-10.765, 0.89, 4.726], [-6.151, 3.553, 4.727], [-7.689, 0.89, 4.725], [-3.076, 3.553, 4.727], [-4.613, 0.89, 4.725], [-13.84, -0.887, 5.349], [-10.764, -0.886, 5.35], [-12.303, 1.778, 5.35], [-7.688, -0.885, 5.35], [-9.227, 1.776, 5.35], [-4.614, 4.443, 5.35], [-6.151, 1.776, 5.349], [-1.538, 4.443, 5.348], [-3.075, 1.776, 5.349], [-1.538, 4.445, 7.239], [-7.688, -0.884, 7.243], [-13.841, -0.886, 7.24], [-3.075, 1.776, 7.241], [-9.228, 1.778, 7.244], [-12.304, 1.778, 7.243], [-4.613, 4.444, 7.244], [-6.15, 1.777, 7.243], [-10.764, -0.885, 7.244], [-1.538, 2.671, 7.861], [-4.612, 2.668, 7.863], [-7.689, 2.668, 7.864], [-12.304, 0.002, 7.866], [-10.766, 2.665, 7.87], [-9.225, 0.001, 7.872], [-13.842, 2.664, 7.87], [-3.075, -0.001, 7.872], [-6.151, -0.0, 7.874], [-1.542, 2.67, 9.758], [-7.687, 2.669, 9.763], [-4.613, 2.672, 9.766], [-12.309, 0.001, 9.774], [-10.764, 2.662, 9.78], [-9.23, -0.004, 9.783], [-0.001, 5.323, 9.783], [-3.075, -0.002, 9.789], [-6.152, -0.002, 9.792], [-3.072, 1.786, 10.387], [-6.152, 1.786, 10.39], [-0.011, 1.775, 10.396], [-9.219, 1.773, 10.409], [-10.767, -0.887, 10.422], [-12.307, 1.773, 10.438], [-7.687, -0.906, 10.46], [-4.61, 4.433, 10.464], [-1.54, 4.418, 10.464], [-3.172, 4.416, 12.606], [-5.918, -0.934, 12.623], [-0.401, 4.535, 12.655], [-8.68, -0.777, 12.688], [-11.489, 1.668, 12.703], [-11.44, -0.994, 12.713], [-8.714, 1.885, 12.73], [-0.384, 1.869, 12.732], [-5.943, 1.734, 12.737], [-3.157, 1.756, 12.74], [-1.785, 3.115, 14.672], [-4.545, 0.449, 14.668], [-7.304, 3.111, 14.681], [-12.853, -2.211, 14.68], [-10.083, 0.452, 14.685], [-4.546, 3.155, 14.695], [-12.853, 0.469, 14.72], [-1.772, 0.421, 14.717], [-7.319, 0.426, 14.724], [-10.077, 3.123, 14.73], [-8.7, -0.885, 16.732], [-5.923, 1.787, 16.724], [-0.402, 1.78, 16.726], [-11.463, 1.785, 16.726], [-3.162, 4.449, 16.722], [-8.69, 1.779, 16.732], [-5.93, -0.878, 16.725], [-0.393, 4.444, 16.729], [-11.473, -0.878, 16.726], [-3.165, 1.787, 16.721], [-10.088, 3.114, 18.757], [-7.307, 0.44, 18.765], [-1.786, 0.44, 18.763], [-12.848, 0.452, 18.757], [-4.545, 3.137, 18.762], [-12.852, -2.213, 18.753], [-10.084, 0.449, 18.752], [-4.546, 0.469, 18.756], [-1.78, 3.107, 18.76], [-7.312, 3.107, 18.762], [-11.467, -0.87, 20.806], [-8.712, 1.756, 20.791], [-3.163, 1.796, 20.788], [-0.388, 4.431, 20.801], [-5.921, -0.87, 20.83], [-11.468, 1.794, 20.808], [-8.706, -0.898, 20.8], [-3.171, 4.458, 20.83], [-0.382, 1.757, 20.79], [-5.929, 1.798, 20.788]]}, "structure_relaxed_in_r2scan": {"lattice_angstrom": [[0.0, 5.327, 0.0], [-13.841, -2.664, 0.0], [0.053, 1.792, 36.361]], "species": ["Ta", "Ta", "Ta", "Ta", "Ta", "Pd", "Pd", "Pd", "Pd", "Pd", "Pd", "Pd", "Pd", "Pd", "Pd", "Pd", "Pd", "Pd", "Pd", "Si", "Si", "Si", "Si", "Si", "Si", "Si", "Si", "Si", "C", "C", "C", "C", "C", "C", "C", "C", "C", "Si", "Si", "Si", "Si", "Si", "Si", "Si", "Si", "Si", "C", "C", "C", "C", "C", "C", "C", "C", "C", "Si", "Si", "Si", "Si", "Si", "Si", "Si", "Si", "Si", "C", "C", "C", "C", "C", "C", "C", "C", "C", "Si", "Si", "Si", "Si", "Si", "Si", "Si", "Si", "Si", "C", "C", "C", "C", "C", "C", "C", "C", "C", "Si", "Si", "Si", "Si", "Si", "Si", "Si", "Si", "Si", "C", "C", "C", "C", "C", "C", "C", "C", "C", "Si", "Si", "Si", "Si", "Si", "Si", "Si", "Si", "Si", "C", "C", "C", "C", "C", "C", "C", "C", "C", "Si", "Si", "Si", "Si", "Si", "Si", "Si", "Si", "Si", "C", "C", "C", "C", "C", "C", "C", "C", "C", "Si", "Si", "Si", "Si", "Si", "Si", "Si", "Si", "Si", "C", "C", "C", "C", "C", "C", "C", "C", "C", "Si", "Si", "Si", "Si", "Si", "Si", "Si", "Si", "Si", "Pd", "Pd", "Pd", "Pd", "Pd", "Pd", "Pd", "Pd", "Pd", "Pd", "Pd", "Pd", "Pd", "Pd", "Pd", "Ta", "Ta", "Ta", "Ta", "Ta", "Pd", "Pd", "Pd", "Pd", "Pd", "Pd", "Pd", "Pd", "Pd", "Pd", "Pd", "Pd", "Pd", "Pd", "Pd", "Ta", "Ta", "Ta", "Ta", "Ta", "Pd", "Pd", "Pd", "Pd", "Pd", "Pd", "Pd", "Pd", "Pd", "Pd"], "cartesian_positions_angstrom": [[-10.167, 1.357, -13.639], [-12.876, -1.307, -13.638], [-7.362, -1.368, -13.629], [-1.832, 3.962, -13.626], [-4.6, 1.445, -13.554], [-1.776, 1.277, -13.513], [-7.421, 1.272, -13.512], [-4.6, 4.181, -13.473], [-12.95, 1.349, -13.394], [-10.091, -1.313, -13.395], [-2.839, -0.166, -11.339], [-0.05, 0.353, -11.316], [-6.381, -0.171, -11.336], [-11.139, 2.492, -11.336], [-11.92, -0.171, -11.334], [-9.169, 0.351, -11.312], [-7.38, 2.521, -11.179], [-1.848, 2.521, -11.176], [-4.615, 2.928, -11.17], [-12.653, 1.602, -9.758], [-13.805, -0.548, -9.763], [-10.412, -1.063, -9.757], [-1.285, 4.284, -9.743], [-9.259, 2.113, -9.762], [-7.935, -1.044, -9.741], [-4.612, -0.514, -9.702], [-5.846, 1.578, -9.683], [-3.384, 1.578, -9.684], [-12.317, 1.773, -7.893], [-10.749, -0.891, -7.893], [-13.832, -0.879, -7.893], [-1.533, 4.43, -7.877], [-9.235, 1.785, -7.892], [-7.692, -0.897, -7.876], [-4.613, 4.439, -7.848], [-6.143, 1.762, -7.839], [-3.084, 1.762, -7.84], [-12.296, -1.775, -7.283], [-10.771, 0.889, -7.282], [-1.529, 0.885, -7.267], [-6.149, 3.545, -7.253], [-3.076, 3.546, -7.254], [-7.697, 0.885, -7.266], [-13.84, 0.886, -7.212], [-9.227, -1.777, -7.211], [-4.613, 0.876, -7.178], [-1.532, 0.886, -5.362], [-12.3, -1.778, -5.371], [-13.84, 0.885, -5.334], [-9.228, -1.779, -5.334], [-10.768, 0.886, -5.371], [-6.153, 3.551, -5.352], [-7.695, 0.885, -5.361], [-3.073, 3.551, -5.353], [-4.613, 0.886, -5.31], [-13.837, -0.894, -4.726], [-10.769, -0.887, -4.728], [-12.299, 1.777, -4.729], [-7.688, -0.888, -4.723], [-9.231, 1.77, -4.726], [-4.613, 4.433, -4.718], [-6.158, 1.776, -4.72], [-1.538, 4.44, -4.723], [-3.069, 1.776, -4.721], [-13.841, -0.888, -2.836], [-10.765, -0.888, -2.836], [-12.303, 1.776, -2.836], [-7.69, -0.888, -2.836], [-9.227, 1.776, -2.836], [-4.614, 4.44, -2.836], [-6.152, 1.776, -2.836], [-1.538, 4.44, -2.836], [-3.076, 1.776, -2.836], [-12.303, 0.0, -2.205], [-9.227, 0.0, -2.205], [-10.765, 2.664, -2.205], [-6.152, 0.0, -2.205], [-7.69, 2.664, -2.205], [-3.076, 0.0, -2.205], [-4.614, 2.664, -2.205], [0.0, 0.0, -2.205], [-1.538, 2.664, -2.205], [-12.303, 0.0, -0.312], [-9.227, 0.0, -0.312], [-10.765, 2.664, -0.312], [-6.152, 0.0, -0.312], [-7.69, 2.664, -0.312], [-3.076, 0.0, -0.312], [-4.614, 2.664, -0.312], [0.0, 0.0, -0.312], [-1.538, 2.664, -0.312], [-13.841, -0.888, 0.312], [-10.765, -0.888, 0.312], [-12.303, 1.776, 0.312], [-7.69, -0.888, 0.312], [-9.227, 1.776, 0.312], [-4.614, 4.44, 0.312], [-6.152, 1.776, 0.312], [-1.538, 4.44, 0.312], [-3.076, 1.776, 0.312], [-13.841, -0.888, 2.199], [-10.765, -0.888, 2.199], [-12.303, 1.776, 2.199], [-7.69, -0.888, 2.199], [-9.227, 1.776, 2.199], [-4.614, 4.44, 2.199], [-6.152, 1.776, 2.199], [-1.538, 4.44, 2.199], [-3.076, 1.776, 2.199], [-1.538, 0.888, 2.83], [-12.303, -1.776, 2.83], [-13.841, 0.888, 2.83], [-9.227, -1.776, 2.83], [-10.765, 0.888, 2.83], [-6.152, 3.552, 2.83], [-7.69, 0.888, 2.83], [-3.076, 3.552, 2.83], [-4.614, 0.888, 2.83], [-1.537, 0.881, 4.721], [-12.302, -1.782, 4.721], [-13.842, 0.881, 4.722], [-9.226, -1.782, 4.722], [-10.766, 0.882, 4.722], [-6.151, 3.545, 4.724], [-7.69, 0.882, 4.721], [-3.075, 3.544, 4.724], [-4.614, 0.882, 4.721], [-13.841, -0.897, 5.351], [-10.764, -0.895, 5.35], [-12.305, 1.769, 5.35], [-7.689, -0.894, 5.352], [-9.227, 1.768, 5.351], [-4.613, 4.434, 5.352], [-6.153, 1.767, 5.351], [-1.538, 4.433, 5.353], [-3.074, 1.766, 5.352], [-1.538, 4.426, 7.241], [-7.69, -0.9, 7.24], [-13.842, -0.905, 7.236], [-3.074, 1.758, 7.238], [-9.226, 1.761, 7.236], [-12.305, 1.761, 7.233], [-4.613, 4.427, 7.237], [-6.154, 1.759, 7.236], [-10.762, -0.903, 7.232], [-1.536, 2.65, 7.873], [-4.614, 2.648, 7.862], [-7.69, 2.652, 7.874], [-12.301, -0.018, 7.864], [-10.767, 2.647, 7.866], [-9.229, -0.014, 7.878], [-13.84, 2.646, 7.879], [-3.076, -0.02, 7.879], [-6.151, -0.018, 7.877], [-1.538, 2.646, 9.764], [-7.688, 2.65, 9.765], [-4.614, 2.644, 9.744], [-12.303, -0.025, 9.75], [-10.764, 2.64, 9.755], [-9.234, -0.016, 9.777], [0.006, 5.306, 9.783], [-3.075, -0.021, 9.788], [-6.153, -0.02, 9.784], [-3.076, 1.766, 10.404], [-6.154, 1.767, 10.407], [0.006, 1.757, 10.414], [-9.231, 1.757, 10.422], [-10.766, -0.916, 10.426], [-12.298, 1.742, 10.429], [-7.693, -0.919, 10.449], [-4.615, 4.4, 10.445], [-1.536, 4.401, 10.455], [-3.181, 4.45, 12.61], [-5.901, -0.91, 12.628], [-0.418, 4.573, 12.649], [-8.667, -0.741, 12.676], [-11.515, 1.71, 12.709], [-11.425, -0.953, 12.728], [-8.716, 1.92, 12.746], [-0.383, 1.908, 12.756], [-5.938, 1.754, 12.769], [-3.161, 1.786, 12.772], [-1.792, 3.158, 14.687], [-4.543, 0.472, 14.7], [-7.3, 3.152, 14.687], [-12.854, -2.184, 14.685], [-10.085, 0.48, 14.683], [-4.548, 3.182, 14.652], [-12.852, 0.494, 14.678], [-1.774, 0.463, 14.682], [-7.319, 0.467, 14.689], [-10.08, 3.15, 14.679], [-8.698, -0.854, 16.727], [-5.926, 1.818, 16.727], [-0.4, 1.811, 16.723], [-11.465, 1.815, 16.72], [-3.162, 4.48, 16.73], [-8.693, 1.81, 16.725], [-5.93, -0.848, 16.73], [-0.395, 4.475, 16.726], [-11.471, -0.849, 16.72], [-3.164, 1.818, 16.726], [-10.089, 3.137, 18.74], [-7.31, 0.466, 18.752], [-1.782, 0.466, 18.75], [-12.846, 0.475, 18.741], [-4.546, 3.16, 18.749], [-12.851, -2.186, 18.727], [-10.084, 0.475, 18.726], [-4.545, 0.502, 18.743], [-1.782, 3.128, 18.742], [-7.312, 3.128, 18.743], [-11.464, -0.843, 20.807], [-8.718, 1.78, 20.794], [-3.156, 1.827, 20.794], [-0.388, 4.452, 20.796], [-5.923, -0.844, 20.825], [-11.47, 1.82, 20.807], [-8.705, -0.876, 20.797], [-3.169, 4.485, 20.828], [-0.376, 1.781, 20.795], [-5.935, 1.825, 20.794]]}}, {"contact_face": "(112)", "contact_strains_percent": [-3.3, -5.1], "area_angstrom2": 49.2, "formula": "C54Pd36Si61Ta9", "electron_barrier_eV": 1.5, "hole_barrier_eV": 1.64, "interface_energy_J_per_m2": 0.95, "rough_electron_barrier_at_the_opposite_face_eV": 1.18, "k_mesh": [6, 4, 1], "largest_force_eV_per_angstrom": 0.056, "relaxation_settled": true, "thickest_mixed_layer_angstrom": 0.6, "contact_atoms": 45, "contact_atoms_over_3.6_angstrom_from_the_semiconductors": 29, "structure_from_the_learned_potential": {"lattice_angstrom": [[0.0, 5.327, 0.0], [-9.227, 0.0, 0.0], [-2.627, -1.612, 38.298]], "species": ["Pd", "Pd", "Ta", "Ta", "Pd", "Pd", "Pd", "Pd", "Pd", "Pd", "Pd", "Pd", "Pd", "Pd", "Si", "Si", "Si", "Si", "Si", "Si", "C", "C", "C", "C", "C", "C", "Si", "Si", "Si", "Si", "Si", "Si", "C", "C", "C", "C", "C", "C", "Si", "Si", "Si", "Si", "Si", "Si", "C", "C", "C", "C", "C", "C", "Si", "Si", "Si", "Si", "Si", "Si", "C", "C", "C", "C", "C", "C", "Si", "Si", "Si", "Si", "Si", "Si", "C", "C", "C", "C", "C", "C", "Si", "Si", "Si", "Si", "Si", "Si", "C", "C", "C", "C", "C", "C", "Si", "Si", "Si", "Si", "Si", "Si", "C", "C", "C", "C", "C", "C", "Si", "Si", "Si", "Si", "Si", "Si", "C", "C", "C", "C", "C", "C", "Si", "Si", "Si", "Si", "Si", "Si", "C", "C", "C", "C", "C", "C", "Si", "Si", "Si", "Si", "Si", "Si", "Pd", "Pd", "Pd", "Pd", "Pd", "Pd", "Ta", "Si", "Pd", "Pd", "Pd", "Pd", "Pd", "Ta", "Pd", "Ta", "Pd", "Pd", "Ta", "Ta", "Pd", "Pd", "Pd", "Pd", "Pd", "Pd", "Ta", "Ta", "Pd", "Pd", "Pd", "Pd"], "cartesian_positions_angstrom": [[-2.802, 3.256, -16.317], [-7.414, 0.59, -16.26], [-0.558, 4.624, -16.248], [-5.132, 4.596, -16.215], [-5.142, 1.995, -16.142], [-0.515, 1.912, -16.153], [-2.869, 0.584, -16.069], [-7.489, 3.296, -16.031], [-0.27, 3.371, -13.803], [-4.885, 0.67, -13.779], [-5.869, 3.355, -13.783], [-1.262, 0.69, -13.779], [-3.085, 3.862, -13.734], [-7.688, 1.225, -13.705], [-6.434, 5.146, -12.265], [-8.952, 5.156, -12.264], [-4.335, 2.48, -12.255], [-1.816, 2.486, -12.266], [-3.074, 0.322, -12.257], [-7.696, 3.0, -12.237], [-4.609, 2.658, -10.392], [-9.223, 5.32, -10.397], [-6.16, 5.318, -10.398], [-3.078, 0.006, -10.392], [-1.545, 2.657, -10.396], [-7.693, 2.672, -10.378], [-6.153, 1.772, -9.783], [-1.54, 4.436, -9.786], [-4.615, 4.438, -9.784], [-9.23, 1.773, -9.781], [-3.076, 1.774, -9.73], [-7.692, 4.44, -9.725], [-6.152, 1.772, -7.892], [-4.615, 4.437, -7.892], [-1.538, 4.437, -7.894], [-9.23, 1.773, -7.89], [-3.076, 1.774, -7.859], [-7.69, 4.439, -7.857], [-3.076, 3.554, -7.242], [-9.232, 3.548, -7.24], [-6.148, 3.547, -7.241], [-1.536, 0.883, -7.241], [-4.617, 0.884, -7.242], [-7.69, 0.891, -7.24], [-9.229, 3.549, -5.35], [-1.536, 0.886, -5.351], [-6.148, 3.55, -5.351], [-7.69, 0.89, -5.351], [-3.075, 3.553, -5.352], [-4.616, 0.886, -5.352], [-7.689, 4.439, -4.724], [-9.228, 1.775, -4.721], [-4.613, 4.439, -4.721], [-6.152, 1.775, -4.721], [-1.538, 4.439, -4.721], [-3.076, 1.775, -4.724], [-7.69, 4.44, -2.836], [-9.227, 1.776, -2.836], [-4.614, 4.44, -2.836], [-6.152, 1.776, -2.836], [-1.538, 4.44, -2.836], [-3.076, 1.776, -2.836], [-6.152, 5.327, -2.205], [-7.69, 2.664, -2.205], [-3.076, 5.327, -2.205], [-4.614, 2.664, -2.205], [0.0, 0.0, -2.205], [-1.538, 2.664, -2.205], [-6.152, 5.327, -0.312], [-7.69, 2.664, -0.312], [-3.076, 5.327, -0.312], [-4.614, 2.664, -0.312], [0.0, 0.0, -0.312], [-1.538, 2.664, -0.312], [-7.69, 4.44, 0.312], [-9.227, 1.776, 0.312], [-4.614, 4.44, 0.312], [-6.152, 1.776, 0.312], [-1.538, 4.44, 0.312], [-3.076, 1.776, 0.312], [-7.69, 4.44, 2.199], [-9.227, 1.776, 2.199], [-4.614, 4.44, 2.199], [-6.152, 1.776, 2.199], [-1.538, 4.44, 2.199], [-3.076, 1.776, 2.199], [-9.227, 3.552, 2.83], [-1.538, 0.888, 2.83], [-6.152, 3.552, 2.83], [-7.69, 0.888, 2.83], [-3.076, 3.552, 2.83], [-4.614, 0.888, 2.83], [-9.226, 3.553, 4.723], [-1.54, 0.891, 4.728], [-6.15, 3.552, 4.726], [-7.686, 0.891, 4.729], [-3.076, 3.553, 4.725], [-4.614, 0.887, 4.732], [-7.689, 4.44, 5.344], [-9.226, 1.777, 5.346], [-4.614, 4.435, 5.352], [-6.147, 1.781, 5.355], [-1.537, 4.44, 5.342], [-3.08, 1.781, 5.351], [-1.537, 4.438, 7.229], [-7.688, 4.44, 7.232], [-9.225, 1.772, 7.237], [-4.614, 4.434, 7.25], [-3.082, 1.784, 7.249], [-6.144, 1.786, 7.256], [-3.073, 5.33, 7.852], [-9.227, 5.319, 7.854], [-1.535, 2.663, 7.858], [-6.154, 5.332, 7.861], [-7.691, 2.668, 7.866], [-4.611, 2.669, 7.911], [-3.073, 5.33, 9.727], [-6.157, 0.01, 9.742], [-1.532, 2.653, 9.757], [-7.699, 2.666, 9.767], [-0.006, 5.294, 9.765], [-4.609, 2.668, 9.896], [-9.224, 1.753, 10.359], [-1.566, 4.428, 10.4], [-7.67, 4.444, 10.421], [-4.611, 4.505, 10.426], [-3.038, 1.739, 10.445], [-6.188, 1.759, 10.458], [-9.163, 0.653, 12.489], [-4.566, 0.192, 12.665], [-2.038, 4.262, 12.716], [-7.077, 4.274, 12.741], [-2.329, 1.663, 12.75], [-6.763, 1.681, 12.768], [-4.554, 2.962, 12.837], [-9.201, 3.014, 13.077], [-5.38, 4.31, 15.076], [-0.77, 1.648, 15.109], [-5.346, 1.63, 15.123], [-0.738, 4.333, 15.142], [-3.05, 3.002, 15.085], [-3.072, 0.315, 15.079], [-7.662, 2.961, 15.131], [-7.683, 0.319, 15.136], [-1.556, 0.322, 17.421], [-6.173, 0.308, 17.431], [-6.181, 2.98, 17.418], [-1.558, 2.976, 17.453], [-8.487, 1.65, 17.455], [-3.862, 1.649, 17.44], [-8.485, 4.31, 17.487], [-3.865, 4.308, 17.418], [-0.068, 2.96, 19.809], [-4.676, 2.998, 19.755], [-4.654, 0.301, 19.82], [-0.048, 0.325, 19.862], [-6.977, 4.324, 19.8], [-2.357, 4.317, 19.738], [-6.975, 1.646, 19.736], [-2.363, 1.64, 19.783]]}, "structure_relaxed_in_r2scan": {"lattice_angstrom": [[0.0, 5.327, 0.0], [-9.227, 0.0, 0.0], [-2.629, -1.608, 38.301]], "species": ["Pd", "Pd", "Ta", "Ta", "Pd", "Pd", "Pd", "Pd", "Pd", "Pd", "Pd", "Pd", "Pd", "Pd", "Si", "Si", "Si", "Si", "Si", "Si", "C", "C", "C", "C", "C", "C", "Si", "Si", "Si", "Si", "Si", "Si", "C", "C", "C", "C", "C", "C", "Si", "Si", "Si", "Si", "Si", "Si", "C", "C", "C", "C", "C", "C", "Si", "Si", "Si", "Si", "Si", "Si", "C", "C", "C", "C", "C", "C", "Si", "Si", "Si", "Si", "Si", "Si", "C", "C", "C", "C", "C", "C", "Si", "Si", "Si", "Si", "Si", "Si", "C", "C", "C", "C", "C", "C", "Si", "Si", "Si", "Si", "Si", "Si", "C", "C", "C", "C", "C", "C", "Si", "Si", "Si", "Si", "Si", "Si", "C", "C", "C", "C", "C", "C", "Si", "Si", "Si", "Si", "Si", "Si", "C", "C", "C", "C", "C", "C", "Si", "Si", "Si", "Si", "Si", "Si", "Pd", "Pd", "Pd", "Pd", "Pd", "Pd", "Ta", "Si", "Pd", "Pd", "Pd", "Pd", "Pd", "Ta", "Pd", "Ta", "Pd", "Pd", "Ta", "Ta", "Pd", "Pd", "Pd", "Pd", "Pd", "Pd", "Ta", "Ta", "Pd", "Pd", "Pd", "Pd"], "cartesian_positions_angstrom": [[-2.81, 3.21, -16.314], [-7.419, 0.566, -16.241], [-0.564, 4.589, -16.24], [-5.144, 4.564, -16.207], [-5.155, 1.972, -16.141], [-0.522, 1.882, -16.161], [-2.868, 0.556, -16.105], [-7.491, 3.263, -16.022], [-0.276, 3.378, -13.81], [-4.887, 0.683, -13.764], [-5.854, 3.367, -13.792], [-1.263, 0.697, -13.774], [-3.084, 3.876, -13.726], [-7.689, 1.249, -13.689], [-6.444, 5.149, -12.259], [-8.943, 5.161, -12.261], [-4.331, 2.501, -12.247], [-1.813, 2.499, -12.256], [-3.07, 0.327, -12.252], [-7.692, 3.016, -12.226], [-4.603, 2.661, -10.386], [-9.219, 5.322, -10.394], [-6.161, 5.32, -10.394], [-3.076, 0.015, -10.39], [-1.548, 2.66, -10.392], [-7.691, 2.679, -10.373], [-6.151, 1.775, -9.787], [-1.538, 4.441, -9.788], [-4.614, 4.442, -9.787], [-9.229, 1.775, -9.785], [-3.075, 1.779, -9.719], [-7.691, 4.443, -9.718], [-6.15, 1.775, -7.889], [-4.614, 4.44, -7.889], [-1.537, 4.44, -7.89], [-9.228, 1.775, -7.888], [-3.075, 1.776, -7.852], [-7.69, 4.443, -7.85], [-3.076, 3.558, -7.244], [-9.232, 3.549, -7.243], [-6.147, 3.55, -7.243], [-1.533, 0.885, -7.242], [-4.618, 0.885, -7.242], [-7.689, 0.895, -7.241], [-9.23, 3.55, -5.35], [-1.535, 0.886, -5.35], [-6.149, 3.55, -5.35], [-7.69, 0.891, -5.349], [-3.076, 3.554, -5.351], [-4.616, 0.886, -5.35], [-7.69, 4.44, -4.726], [-9.228, 1.776, -4.722], [-4.614, 4.439, -4.722], [-6.151, 1.776, -4.722], [-1.538, 4.439, -4.722], [-3.076, 1.776, -4.726], [-7.69, 4.44, -2.836], [-9.227, 1.776, -2.836], [-4.614, 4.44, -2.836], [-6.152, 1.776, -2.836], [-1.538, 4.44, -2.836], [-3.076, 1.776, -2.836], [-6.152, 5.327, -2.205], [-7.69, 2.664, -2.205], [-3.076, 5.327, -2.205], [-4.614, 2.664, -2.205], [0.0, 0.0, -2.205], [-1.538, 2.664, -2.205], [-6.152, 5.327, -0.312], [-7.69, 2.664, -0.312], [-3.076, 5.327, -0.312], [-4.614, 2.664, -0.312], [0.0, 0.0, -0.312], [-1.538, 2.664, -0.312], [-7.69, 4.44, 0.312], [-9.227, 1.776, 0.312], [-4.614, 4.44, 0.312], [-6.152, 1.776, 0.312], [-1.538, 4.44, 0.312], [-3.076, 1.776, 0.312], [-7.69, 4.44, 2.199], [-9.227, 1.776, 2.199], [-4.614, 4.44, 2.199], [-6.152, 1.776, 2.199], [-1.538, 4.44, 2.199], [-3.076, 1.776, 2.199], [-9.227, 3.552, 2.83], [-1.538, 0.888, 2.83], [-6.152, 3.552, 2.83], [-7.69, 0.888, 2.83], [-3.076, 3.552, 2.83], [-4.614, 0.888, 2.83], [-9.226, 3.555, 4.72], [-1.54, 0.894, 4.724], [-6.15, 3.555, 4.723], [-7.684, 0.893, 4.726], [-3.077, 3.556, 4.721], [-4.614, 0.889, 4.729], [-7.688, 4.444, 5.346], [-9.225, 1.778, 5.346], [-4.614, 4.438, 5.354], [-6.146, 1.786, 5.357], [-1.537, 4.444, 5.341], [-3.081, 1.785, 5.352], [-1.537, 4.446, 7.223], [-7.687, 4.449, 7.231], [-9.223, 1.778, 7.231], [-4.614, 4.444, 7.247], [-3.083, 1.792, 7.246], [-6.142, 1.797, 7.255], [-3.073, 5.34, 7.854], [-9.228, 5.326, 7.857], [-1.534, 2.671, 7.854], [-6.152, 5.345, 7.867], [-7.691, 2.678, 7.869], [-4.609, 2.682, 7.918], [-3.069, 5.345, 9.724], [-6.152, 0.032, 9.741], [-1.527, 2.67, 9.742], [-7.696, 2.688, 9.763], [-0.005, 5.31, 9.766], [-4.605, 2.688, 9.888], [-9.222, 1.777, 10.343], [-1.568, 4.439, 10.411], [-7.664, 4.466, 10.432], [-4.607, 4.526, 10.426], [-3.032, 1.758, 10.439], [-6.189, 1.781, 10.468], [-9.165, 0.638, 12.433], [-4.575, 0.138, 12.702], [-2.05, 4.243, 12.739], [-7.12, 4.211, 12.754], [-2.337, 1.654, 12.75], [-6.773, 1.617, 12.794], [-4.586, 2.909, 12.765], [-9.222, 2.994, 13.079], [-5.389, 4.269, 15.052], [-0.779, 1.623, 15.071], [-5.343, 1.601, 15.103], [-0.743, 4.304, 15.139], [-3.051, 2.981, 15.072], [-3.072, 0.282, 15.05], [-7.672, 2.937, 15.154], [-7.685, 0.296, 15.096], [-1.559, 0.305, 17.412], [-6.178, 0.284, 17.409], [-6.18, 2.958, 17.42], [-1.559, 2.955, 17.433], [-8.488, 1.627, 17.453], [-3.865, 1.632, 17.435], [-8.49, 4.288, 17.505], [-3.864, 4.289, 17.409], [-0.066, 2.932, 19.82], [-4.671, 2.973, 19.767], [-4.643, 0.282, 19.805], [-0.043, 0.303, 19.867], [-6.975, 4.302, 19.807], [-2.35, 4.29, 19.734], [-6.97, 1.624, 19.737], [-2.361, 1.614, 19.785]]}}], "notes_on_the_results": {"notes": ["the search could add or remove atoms at the chemical potentials given, as if from a reservoir, and the interface energy includes what that gained; had the two crystals been their only source, with pure elements left over, the same cells would give 1.96 J/m², or less if those elements reacted in turn"]}, "run_times": ["structure search with the learned potential PET-MAD, 3 runs (126 to 222 atoms): 616 to 1,336 s each on 16 vCPUs (AMD EPYC).", "r²SCAN relaxation in our DFT code, 2 runs (160 to 222 atoms): 242 to 377 s each on 16 vCPUs (AMD EPYC, Intel Xeon).", "r²SCAN single point in our DFT code (222 atoms): 876 s on 16 vCPUs (AMD EPYC).", "r²SCAN single point in our DFT code (160 atoms): 192 s on 16 vCPUs (AMD EPYC)."]}